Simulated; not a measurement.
{"formula": "Na2BeO2", "space_group": "P2_1/c", "property": "electric field gradients and quadrupole couplings", "method": {"name": "r²SCAN", "program": "dft", "known_error": "In our tests on 74 crystals, 83 quadrupole couplings of various elements lay typically 10% from the measured ones, and within 25% four times in five, though small ones can be far off."}, "notes": ["The gradients are for atoms at rest. Vzz is the tensor's principal value of largest size. A coupling is the size of eQVzz/h, for the isotope's tabulated quadrupole moment Q (Stone, IAEA, INDC(NDS)-0833, 2021). A site's number counts its element's sites in the structure's order.", "The remaining notes are on the crystal's structure and ground state.", "A measured crystal that otherwise matches it is reported with a distortion to a lower symmetry, which the calculated one lacks.", "The gap in r²SCAN is typically 20 to 30% too narrow, by our tests."], "caution": "Some of these results are doubtful; see the notes after them.", "structure": {"cell": {"a": 7.84, "b": 5.279, "c": 12.785, "beta": 118.4}, "sites": [["Na", "4e", 0.0729, 0.0516, 0.1257], ["Na", "4e", 0.1757, 0.5564, 0.2652], ["Na", "4e", 0.3539, 0.6689, 0.5343], ["Na", "4e", 0.4193, 0.1187, 0.6674], ["Be", "4e", 0.0896, 0.0428, 0.4609], ["Be", "4e", 0.2604, 0.1181, 0.3771], ["O", "4e", 0.1266, 0.6153, 0.8584], ["O", "4e", 0.1315, 0.6321, 0.0771], ["O", "4e", 0.2455, 0.2245, 0.977], ["O", "4e", 0.3623, 0.1916, 0.3062]], "relaxed_in": "r²SCAN", "starting_structure": "a measured one from the Crystallography Open Database"}, "values": {"sites": {"Na1": {"Vzz_1e21_V_per_m2": 1.72, "asymmetry": 0.62, "Vzz_axis": "at 88° to its shortest bond (to O)", "isotope": "23Na", "quadrupole_coupling_size_MHz": 4.34, "highest_NQR_line_MHz": 2.3}, "Na2": {"Vzz_1e21_V_per_m2": -1.78, "asymmetry": 0.93, "Vzz_axis": "towards a neighbouring O", "isotope": "23Na", "quadrupole_coupling_size_MHz": 4.48, "highest_NQR_line_MHz": 2.54}, "Na3": {"Vzz_1e21_V_per_m2": 1.81, "asymmetry": 0.87, "Vzz_axis": "at 77° to its shortest bond (to O)", "isotope": "23Na", "quadrupole_coupling_size_MHz": 4.55, "highest_NQR_line_MHz": 2.54}, "Na4": {"Vzz_1e21_V_per_m2": 1.96, "asymmetry": 0.44, "Vzz_axis": "at 89° to its shortest bond (to O)", "isotope": "23Na", "quadrupole_coupling_size_MHz": 4.93, "highest_NQR_line_MHz": 2.55}, "Be1": {"Vzz_1e21_V_per_m2": 0.169, "asymmetry": 0.24, "isotope": "9Be", "quadrupole_coupling_size_MHz": 0.216, "highest_NQR_line_MHz": 0.109}, "Be2": {"Vzz_1e21_V_per_m2": 1.21, "asymmetry": 0.32, "isotope": "9Be", "quadrupole_coupling_size_MHz": 1.55, "highest_NQR_line_MHz": 0.786}, "O1": {"Vzz_1e21_V_per_m2": 0.72, "asymmetry": 0.04, "isotope": "17O", "quadrupole_coupling_size_MHz": 0.449, "highest_NQR_line_MHz": 0.135}, "O2": {"Vzz_1e21_V_per_m2": -1.42, "asymmetry": 0.56, "isotope": "17O", "quadrupole_coupling_size_MHz": 0.882, "highest_NQR_line_MHz": 0.251}, "O3": {"Vzz_1e21_V_per_m2": -1.03, "asymmetry": 0.7, "isotope": "17O", "quadrupole_coupling_size_MHz": 0.637, "highest_NQR_line_MHz": 0.177}, "O4": {"Vzz_1e21_V_per_m2": 0.85, "asymmetry": 0.92, "isotope": "17O", "quadrupole_coupling_size_MHz": 0.524, "highest_NQR_line_MHz": 0.14}}}, "ground_state": {"method": "r²SCAN", "program": "dft", "energy_above_hull_meV_per_atom": 0, "magnetic_order": "none"}, "notes_on_the_results": {"notes": ["Where the asymmetry is near 1, Vzz's sign and axis say little.", "The remaining notes are on the crystal's structure and ground state.", "The crystal's relaxation began in space group P2_1 with 40 atoms in the primitive cell, and ended within 0.03 Å of the higher symmetry of space group P2_1/c.", "Only estimates put some other structures of this formula higher, so one may still be lower. They rest partly on a stored DFT result in the DFT code's r²SCAN+rVV10, shifted by a fit to the scale of the DFT code's r²SCAN, and partly on a structure that a learned potential relaxed, and DFT didn't."]}, "run_times": {"this_property": ["r²SCAN single point with electric field gradients (40 atoms, 80 k-points): 17 s on 16 vCPUs (AMD EPYC)."]}}